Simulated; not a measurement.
{"formula": "La2Hf2O7", "space_group": "Fd-3m", "property": "Seebeck coefficient against doping and temperature", "of": {"carriers": "holes"}, "method": {"name": "Boltzmann equation at a constant relaxation time, on r²SCAN's bands with spin–orbit coupling", "program": "The DFT code and BoltzTraP2 26.3.1"}, "notes": ["BoltzTraP2 interpolated the bands from 45 k-points that symmetry leaves distinct, and misses further points near the edges by about 3 meV.", "Each mass is that of one parabolic band with as many holes and the same conductivity or Seebeck coefficient.", "While one sign of carrier conducts, the coefficient depends on how the relaxation time changes with energy, and not on its length. The second set of values has scattering in proportion to the density of states, which in doped crystals missed measurements by more, nearly always falling short, and sometimes had the wrong sign.", "Doping only moves the Fermi level in the static crystal's bands, which is crude at 10²¹ per cm³. Phonon drag and polarons are left out, and whether the crystal can be so doped or so heated isn't calculated.", "The remaining notes are on the crystal's structure and ground state.", "The gap in r²SCAN is typically 20 to 30% too narrow, by our tests."], "caution": "Some of these results are doubtful; see the notes after them.", "structure": {"origin_choice": 2, "cell": {"a": 10.773}, "sites": [["La", "16c", 0, 0, 0], ["Hf", "16d", 0.5, 0.5, 0.5], ["O", "8a", 0.125, 0.125, 0.125], ["O", "48f", 0.42, 0.125, 0.125]], "relaxed_in": "r²SCAN", "starting_structure": "a calculated one from the Materials Project"}, "values": {"net_doping_per_cm3": [1e+18, 1e+19, 1e+20, 1e+21], "seebeck_coefficient_microvolt_per_K": {"300 K": [568, 372, 195, 112], "600 K": [722, 524, 332, 168], "900 K": [785, 587, 390, 202]}, "seebeck_coefficient_with_scattering_by_density_of_states_microvolt_per_K": {"300 K": [488, 291, 109, -10], "600 K": [610, 412, 218, 60], "900 K": [689, 491, 294, 116]}, "conductivity_over_relaxation_time_1e18_per_ohm_m_s": {"300 K": [0.021, 0.21, 1.9, 13], "600 K": [0.013, 0.13, 1.2, 9.7], "900 K": [0.0085, 0.085, 0.84, 7.3]}, "fermi_level_below_the_valence_band_top_eV": {"300 K": [-0.11, -0.04, 0.03, 0.13], "600 K": [-0.3, -0.18, -0.05, 0.08], "900 K": [-0.52, -0.34, -0.16, 0.03]}, "conductivity_mass_in_electron_masses": {"300 K": [1.3, 1.3, 1.5, 2.2], "600 K": [2.2, 2.2, 2.3, 2.9], "900 K": [3.3, 3.3, 3.4, 3.9]}, "seebeck_mass_in_electron_masses": {"300 K": [1.8, 1.8, 2.0, 4.1], "600 K": [2.9, 2.9, 3.0, 3.6], "900 K": [3.2, 3.2, 3.2, 3.2]}, "highest_power_factor_over_relaxation_time_1e10_W_per_m_K2_s": {"300 K": 16, "600 K": 27, "900 K": 30}, "doping_at_that_power_factor_per_cm3": {"300 K": 1e+21, "600 K": 1e+21, "900 K": 1e+21}, "seebeck_coefficient_at_that_power_factor_microvolt_per_K": {"300 K": 112, "600 K": 168, "900 K": 202}, "gap_of_these_bands_eV": 4.7}, "ground_state": {"method": "r²SCAN", "program": "dft", "energy_above_hull_meV_per_atom": 0, "magnetic_order": "none"}, "notes_on_the_results": {"notes": ["The bands have a gap of 4.70 eV, against a gap of 4.76 eV without spin–orbit coupling. r²SCAN puts empty f bands too low and filled ones too high, so these results would be unreliable if the narrow f bands of La lay near a band edge, which this calculation doesn't tell.", "Within 0.3 eV of their top, the valence bands have maxima at Γ (one valley, shared by 2 bands), at X (3 valleys, shared by 2 bands, 0.14 eV lower) and at Γ (one valley, 0.19 eV lower). Valleys with a barrier of under 15 meV between them count as one.", "The highest power factor is sought among the dopings of 10¹⁷ to 10²¹ per cm³ that give the coefficient the carriers' own sign, and leave the Fermi level within 0.5 eV of the gap. At 300, 600 and 900 K it is still rising at one of those limits.", "The remaining notes are on the crystal's structure and ground state.", "Learned potentials relaxed some other structures of this formula and put them higher, and DFT didn't calculate them, so one may still be lower."], "on_the_method": {"known_error": "In our only tests with gaps over 1 eV in r²SCAN, on three oxides and TiCoSb, whose gaps reach 2.2 eV, it fell short of all 14 measured coefficients, typically by a third."}}, "run_times": {"this_property": ["r²SCAN+SOC single point with band energies, 3 runs (22 atoms, 3×3×3 k-mesh): from 13 s (bands at 10 k-points) to 37 s (bands at 57 k-points) on 16 vCPUs (AMD EPYC), summing to 64 s.", "BoltzTraP2, band interpolation and Boltzmann transport (22 atoms, 37 bands, 45 irreducible k-points): 11 s on 4 vCPUs (AMD EPYC).", "BoltzTraP2, band interpolation and search for valleys (22 atoms, 37 bands, 45 irreducible k-points): 3 s on 4 vCPUs (AMD EPYC).", "Together these used 18 vCPU-minutes."]}}